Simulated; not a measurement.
{"material": "Hf0.5Zr0.5O2 with V on 12.5% of the cation sites and compensating vacancies on 3.12% of the cation sites, stress-free", "series": ["Hf0.5Zr0.5O2 with 4 X on cation sites and 1 cation vacancy, in a cell of 32 formula units, stress-free: the element X changes", "Fluorite oxides with 4 V on cation sites and 1 cation vacancy, in a cell of 32 formula units, stress-free: the host changes"], "method": "Plane-wave PAW DFT in our DFT code, with static nuclei, in a neutral periodic cell of 32 formula units, Zr14Hf13V4O64. Structures were searched with the learned potential PET-MAD, which also proposed the steps, and relaxed on r²SCAN+rVV10's forces at the k-point (¼, ¼, ¼). Values in r²SCAN, PBEsol and LDA are each relaxed again in that functional, on its own lattice, and HSE06's are single points on the r²SCAN+rVV10 structures. Energies, gaps and charges are taken on four k-points that include Γ, after a search for lower electronic states, which also tries spin in the main method, and in the others if the gap is narrow. A gap is between the last filled and the first empty level there, a defect's included. The smooth cutoff is centred at 570 eV, or 510 eV in HSE06. The cell's edges are free and its angles held. The polar phase's long axis is a, its polar and spacer layers alternate along b, and its polar axis is c. Space groups are those of the pure oxides. The starting state was tested for a plateau by relaxing its atoms further, towards 0.001 eV/Å, and then its cell if they moved, and any fall of over 0.5 meV per formula unit was kept. The reversed states and any minimum on a route weren't tested so. The cations are in one fixed quasi-random arrangement. Coordinations are Hoppe's effective ones, with their weighted bond lengths. The dopants' and vacancies' sites aren't searched again in the reversed state, so it can differ in energy. Uniform reversal is a climbing elastic band on which the rows of anions along c are held in step, as is the ions' net shift along a and b. The atoms are otherwise free. A barrier is its top over the starting state. That top wasn't tested for a second unstable direction, so a lower way may lie beside it. The polarisation is half the charge that a reversal moves along c, by Berry phases. Those phases, and the images' and the reversed state's energies, are at (¼, ¼, ¼). The steepest slope is the field along c at which the band's own path would run downhill throughout. Nothing is relaxed in a field, so it only estimates the intrinsic coercive field. Real films switch by nuclei and moving walls, at lower fields. The free path holds no atoms, and its barrier depends on the cell's size. It was searched with PET-MAD, on which its way between the saddles rests. The other methods have only the saddle that is highest in the main one.", "known_errors": ["The checks against measurements give mean differences, for r²SCAN+rVV10 unless another method is named. Our marks were set beforehand. A value's is in brackets, and changes between compositions or stresses have to be within 50% of their size, with 80% going the right way.", "The polarisation by the tetragonal route, against spontaneous ones inferred from Y-doped HfO2 films: 12% off on 3 values (mark 20%). This met our marks.", "That polarisation, against √3 times the remanent one of (111) HfO2 films with Ce, Y or Zr: 2.1 times as large on 5 values (mark 20%); the changes are 46% off; 2 of 2 go the right way. This missed our marks. A remanent value counts only the part of a film that is polar and switches.", "The steepest slope of a uniform reversal's energy against its polarisation, on the route where it's least, against the coercive fields along c of (111) HfO2 films with Ce, Y or Zr: 7.7 times as large on 5 values (mark 50%). This missed our marks. Films switch by nuclei and moving walls.", "Barriers have no measured values. Other dopants weren't checked, nor the effects of vacancies or strain.", "VASP's r²SCAN+rVV10 differs by 4% on 22 barriers (of 74 meV per formula unit on average).", "In undoped crystals, on 24 barriers (of 106 meV per formula unit on average), the differences from the RPA are 5% for r²SCAN+rVV10, 7% for r²SCAN, 5% for PBEsol, 9% for LDA and 12% for HSE06.", "The free path is searched twice, the second time harder, and the lower sound one is kept. ", "Our DFT code warns that the Berry phases' mesh is coarse, but 2×2×4 k-points changed 15 polarisations by 0.3% at most.", "Another quasi-random arrangement of the dopants changed 48 uniform barriers by 11% on average, and 37 meV per formula unit at most."], "doubts": ["Some of these results are doubtful; see the notes after them."], "starting_state": {"r²SCAN+rVV10": {"a_b_c_A": [5.314, 4.992, 5.055], "volume_per_cation_site_A3": 33.52, "by_element": {"V": {"coordination": 4.2, "bond_A": 1.792, "bader_charge_e": 2.34}, "Hf": {"coordination": 6.3, "bond_A": 2.112, "bader_charge_e": 2.73}, "Zr": {"coordination": 6.2, "bond_A": 2.118, "bader_charge_e": 2.68}, "O": {"coordination": 2.8, "bond_A": 2.047, "bader_charge_e": -1.29}}, "mean_anion_shifts_from_fluorite_A": {"tetragonal_along_a": 0.412, "polar_along_c": 0.196, "antipolar_along_c": 0.279}}, "gap_eV": {"r²SCAN+rVV10": 2.09, "HSE06": 3.23}}, "uniform_reversal": {"by the tetragonal structure": {"motion": "The threefold oxygens go back through their fluorite sites, and the same layers end polar.", "no_band_to_a_reversed_state": "In r²SCAN+rVV10 the reversed state relaxed to a structure nearer to the tetragonal phase. It ended 0.36 Å rms from the pure tetragonal phase, with 0 atoms over 0.7 Å from its sites, and 24% of the way to the polar phase.", "HSE06_along_the_band": {"about": "The r²SCAN+rVV10 top is image 3, where the start is 0. HSE06 was run on each inner image whose r²SCAN+rVV10 energy over the start is positive and exceeds 80% of HSE06's at that top, and its highest counts as its top. Its own path wasn't relaxed.", "energy_by_image_meV_per_formula_unit": {"2": 6.2, "3": 10.4, "4": 8.7}}, "r²SCAN+rVV10": {"tetragonal_minimum": "a distorted one, in which only 37% of the Hf and Zr that could have eight bonds keep them", "anions'_mean_travel_against_the_cations_A": 0.195, "effective_charge_of_an_anion_over_that_travel_e": -1.79, "images": {"charge_switched_uC_per_cm2": [0.0, 5.6, 12.0, 19.3, 23.8, 29.0, 33.5], "energy_meV_per_formula_unit": [0.0, 4.0, 12.6, 17.1, 14.9, 6.5, 1.2], "largest_force_left_eV_per_A": 0.04}}, "top": {"r²SCAN+rVV10": {"a_b_c_A": [5.314, 5.013, 5.061], "volume_per_cation_site_A3": 33.71, "by_element": {"V": {"coordination": 4.1, "bond_A": 1.77, "bader_charge_e": 2.34}, "Hf": {"coordination": 6.1, "bond_A": 2.107, "bader_charge_e": 2.73}, "Zr": {"coordination": 5.9, "bond_A": 2.111, "bader_charge_e": 2.69}, "O": {"coordination": 2.7, "bond_A": 2.036, "bader_charge_e": -1.29}}, "mean_anion_shifts_from_fluorite_A": {"tetragonal_along_a": 0.39, "polar_along_c": 0.083, "antipolar_along_c": 0.162}}, "gap_eV": {"r²SCAN+rVV10": 2.28, "HSE06": 3.4}}}, "with the layers changing roles": {"motion": "The spacer layers turn polar as the polar ones turn into spacers. Halfway is the Pbcn structure, or the tetragonal one where the antipolar shift vanishes.", "barrier_meV_per_formula_unit": {"r²SCAN+rVV10": 40.3, "r²SCAN": 40.6, "PBEsol": 40.5, "HSE06": 40.1}, "another_way": "In r²SCAN+rVV10 this band keeps an antipolar shift halfway, as the Pbcn structure does. A second band to the same state, begun by the tetragonal structure, has a barrier of 40.3 meV per formula unit.", "polarisation_uC_per_cm2": {"r²SCAN+rVV10": 41.2, "r²SCAN": 35.2, "PBEsol": 43.2, "LDA": 49.1}, "steepest_slope_as_a_field_there_and_back_MV_per_cm": {"r²SCAN+rVV10": [14.0, 4.8], "r²SCAN": [21.5, 9.0], "PBEsol": [9.6, 8.5]}, "reversed_state's_energy_meV_per_formula_unit": {"r²SCAN+rVV10": 32.4, "r²SCAN": 35.9, "PBEsol": 29.7, "LDA": 28.9}, "no_field": "In LDA the band takes another way, or is too irregular for one.", "antipolar_shift_near_halfway_A": {"r²SCAN+rVV10": 0.19, "r²SCAN": 0.18, "PBEsol": 0.18, "LDA": 0.1}, "r²SCAN+rVV10": {"anions'_mean_travel_against_the_cations_A": 0.443, "effective_charge_of_an_anion_over_that_travel_e": -1.94, "images": {"charge_switched_uC_per_cm2": [0.0, 2.2, 3.1, 3.8, 5.2, 8.5, 14.8, 22.3, 34.4, 49.9, 67.5, 74.2, 82.3], "energy_meV_per_formula_unit": [0.0, 0.6, 1.2, 1.9, 3.6, 8.5, 24.9, 23.7, 25.0, 31.5, 40.4, 37.6, 32.4], "largest_force_left_eV_per_A": 0.08}}, "top": {"r²SCAN+rVV10": {"a_b_c_A": [5.286, 5.016, 5.057], "volume_per_cation_site_A3": 33.52, "by_element": {"V": {"coordination": 4.3, "bond_A": 1.796, "bader_charge_e": 2.35}, "Hf": {"coordination": 6.0, "bond_A": 2.1, "bader_charge_e": 2.73}, "Zr": {"coordination": 6.2, "bond_A": 2.126, "bader_charge_e": 2.69}, "O": {"coordination": 2.8, "bond_A": 2.049, "bader_charge_e": -1.29}}, "mean_anion_shifts_from_fluorite_A": {"tetragonal_along_a": 0.384, "polar_along_c": -0.165, "antipolar_along_c": 0.195}}, "gap_eV": {"r²SCAN+rVV10": 1.98, "HSE06": 3.13}}}, "across the cation planes": {"motion": "The threefold oxygens go on through a plane of cations, by the Pbcm structure. That moves charge the opposite way to the other two routes.", "barrier_meV_per_formula_unit": {"r²SCAN+rVV10": 131.4, "PBEsol": 127.1, "LDA": 115.8, "HSE06": 167.4}, "polarisation_uC_per_cm2": {"r²SCAN+rVV10": 85.2, "PBEsol": 83.9, "LDA": 80.4}, "steepest_slope_as_a_field_there_and_back_MV_per_cm": {"r²SCAN+rVV10": [15.3, 27.7], "PBEsol": [15.3, 27.0], "LDA": [13.3, 28.3]}, "reversed_state's_energy_meV_per_formula_unit": {"r²SCAN+rVV10": 1.1, "PBEsol": -0.8, "LDA": 0.7}, "r²SCAN+rVV10": {"anions'_mean_travel_against_the_cations_A": 0.87, "effective_charge_of_an_anion_over_that_travel_e": -2.05, "images": {"charge_switched_uC_per_cm2": [0.0, 6.9, 17.0, 29.7, 42.6, 57.7, 72.1, 86.6, 102.8, 116.6, 130.6, 142.6, 149.4, 161.6, 170.4], "energy_meV_per_formula_unit": [0.0, 5.1, 29.6, 56.5, 84.3, 111.8, 127.7, 131.2, 124.7, 100.7, 74.7, 48.7, 47.5, 40.1, 1.1], "largest_force_left_eV_per_A": 0.07}}, "top": {"r²SCAN+rVV10": {"a_b_c_A": [5.24, 4.897, 5.04], "volume_per_cation_site_A3": 32.33, "by_element": {"V": {"coordination": 4.5, "bond_A": 1.827, "bader_charge_e": 2.32}, "Hf": {"coordination": 6.4, "bond_A": 2.122, "bader_charge_e": 2.71}, "Zr": {"coordination": 6.2, "bond_A": 2.123, "bader_charge_e": 2.67}, "O": {"coordination": 2.9, "bond_A": 2.056, "bader_charge_e": -1.28}}, "mean_anion_shifts_from_fluorite_A": {"tetragonal_along_a": 0.36, "polar_along_c": 0.637, "antipolar_along_c": 0.668}}, "gap_eV": {"r²SCAN+rVV10": 1.85, "HSE06": 2.97}}}}, "easiest_uniform_route": {"r²SCAN+rVV10": "with the layers changing roles", "HSE06": "with the layers changing roles"}, "lowest_free_path_found": {"search": "PET-MAD relaxed 8 paths, towards 2 reversed states. The one that was kept, by its r²SCAN+rVV10 top, began as the route with the layers changing roles, taken as a moving front. It has 1 high summit in PET-MAD, of which r²SCAN+rVV10 refined 1.", "barrier_meV_per_formula_unit": {"r²SCAN+rVV10": 33.7, "r²SCAN": 36.4, "PBEsol": 31.8, "LDA": 30.9, "HSE06": 35.2}, "PET-MAD": {"deepest_well_on_the_way_under_both_polar_states_meV_per_formula_unit": 4}, "r²SCAN+rVV10": {"barrier_eV_per_cell": 1.08, "barrier_over_the_lowest_uniform_one": 0.84, "rows_of_oxygen_at_the_top": {"under a fifth of the way": 0, "on their way": 2, "over four fifths of the way": 14}}, "top": {"r²SCAN+rVV10": {"a_b_c_A": [5.285, 4.996, 5.071], "volume_per_cation_site_A3": 33.47, "by_element": {"V": {"coordination": 4.3, "bond_A": 1.799, "bader_charge_e": 2.34}, "Hf": {"coordination": 6.2, "bond_A": 2.106, "bader_charge_e": 2.73}, "Zr": {"coordination": 6.2, "bond_A": 2.127, "bader_charge_e": 2.68}, "O": {"coordination": 2.8, "bond_A": 2.053, "bader_charge_e": -1.29}}, "mean_anion_shifts_from_fluorite_A": {"tetragonal_along_a": 0.395, "polar_along_c": -0.22, "antipolar_along_c": 0.251}}, "gap_eV": {"r²SCAN+rVV10": 1.81, "HSE06": 2.95}}}, "changes": {"from": "Hf0.5Zr0.5O2, stress-free", "the barrier to uniform reversal with the layers changing roles, in meV per formula unit": "Not compared, as the two cases' bands pass by different structures halfway.", "the barrier to uniform reversal across the cation planes, in meV per formula unit": {"r²SCAN+rVV10": -16.8, "PBEsol": -25.3, "LDA": -32.5, "HSE06": -14.1, "methods_agree_on_the_sign": "yes among these, but there is no value in r²SCAN"}, "the barrier on the lowest free path found, in meV per formula unit": {"r²SCAN+rVV10": -23.1, "r²SCAN": -25.0, "PBEsol": -24.5, "LDA": -25.0, "methods_agree_on_the_sign": "yes", "note": "The two paths lead to different reversed states, by different routes, which the methods can rank differently."}, "the polarisation that reverses across the cation planes, in μC/cm²": {"r²SCAN+rVV10": 17.9, "PBEsol": 16.9, "LDA": 13.7, "methods_agree_on_the_sign": "yes among these, but there is no value in r²SCAN"}}, "r²SCAN+rVV10_structure_at_the_top_with_the_layers_changing_roles": {"cell_A": [[10.572, 0.0, 0.0], [0.0, 10.032, 0.0], [0.0, 0.0, 10.114]], "fractional_positions": {"V": "0.0375 0.9980 0.0115; 0.2354 0.5071 0.2787; 0.4953 0.4837 0.5676; 0.4668 0.7505 0.7695", "Hf": "0.0138 0.0084 0.5165; 0.9872 0.2509 0.7621; 0.0155 0.5014 0.5178; 0.9836 0.7644 0.2759; 0.2474 0.7540 0.5125; 0.4941 0.2620 0.2908; 0.4717 0.2568 0.7800; 0.5135 0.5027 0.0262; 0.4846 0.7547 0.2696; 0.7458 0.0078 0.7697; 0.7377 0.2585 0.0062; 0.7507 0.2454 0.5209; 0.7669 0.7643 0.0238", "Zr": "0.9776 0.2419 0.2638; 0.0097 0.4842 0.0319; 0.9977 0.7576 0.7744; 0.2477 0.0091 0.2750; 0.2411 0.0190 0.7517; 0.2673 0.2660 0.0449; 0.2240 0.4890 0.7785; 0.2581 0.7554 0.0208; 0.5190 0.0029 0.0268; 0.4980 0.9848 0.5352; 0.7305 0.9844 0.2851; 0.7416 0.5013 0.2625; 0.7526 0.5028 0.7650; 0.7568 0.7450 0.5299", "O": "0.1816 0.0956 0.0997; 0.0843 0.1083 0.3561; 0.1362 0.1248 0.6304; 0.0737 0.0964 0.8707; 0.1085 0.3572 0.1617; 0.1882 0.4095 0.4005; 0.0913 0.3868 0.6619; 0.1387 0.3536 0.9080; 0.1757 0.5960 0.1225; 0.0869 0.6202 0.3689; 0.1663 0.6145 0.6229; 0.0835 0.6097 0.8826; 0.0988 0.8629 0.1315; 0.1393 0.8711 0.3898; 0.0987 0.8682 0.6360; 0.1684 0.8736 0.8874; 0.4342 0.1655 0.1155; 0.3391 0.1574 0.3525; 0.4082 0.1178 0.6504; 0.3284 0.1486 0.8809; 0.3535 0.4092 0.1822; 0.4469 0.4190 0.4273; 0.3742 0.4089 0.6686; 0.3847 0.3940 0.9154; 0.4248 0.6610 0.0985; 0.3234 0.6387 0.3492; 0.4275 0.6443 0.5987; 0.3252 0.6572 0.8428; 0.3571 0.8973 0.1368; 0.3853 0.8829 0.3957; 0.3429 0.8714 0.6446; 0.4298 0.8753 0.8839; 0.6812 0.1052 0.1236; 0.5789 0.1023 0.3782; 0.6578 0.0901 0.6151; 0.5910 0.1357 0.8822; 0.5988 0.3651 0.1412; 0.6698 0.3505 0.3765; 0.5974 0.3460 0.6397; 0.6368 0.3919 0.8909; 0.6803 0.5964 0.0826; 0.5899 0.6056 0.3243; 0.6624 0.5796 0.5979; 0.5645 0.6372 0.8435; 0.6041 0.8621 0.1504; 0.6335 0.8534 0.4086; 0.5844 0.8416 0.6644; 0.6736 0.8994 0.9150; 0.9422 0.1025 0.0966; 0.8346 0.1345 0.3657; 0.8969 0.1286 0.6217; 0.8309 0.1575 0.8621; 0.8532 0.3597 0.1400; 0.9192 0.3746 0.3987; 0.8474 0.3710 0.6457; 0.8926 0.3960 0.8912; 0.9183 0.6310 0.1290; 0.8398 0.6370 0.3777; 0.9127 0.6296 0.6293; 0.8281 0.6620 0.8599; 0.8454 0.8691 0.1699; 0.8873 0.8828 0.4126; 0.8453 0.8700 0.6667; 0.9272 0.8883 0.9222"}}, "notes_on_the_results": {"doubts": ["In LDA the band with the layers changing roles settled on another way than in r²SCAN+rVV10, so its top (41.3 meV per formula unit) isn't counted as this route's barrier.", "In r²SCAN, the reversed state of the route across the cation planes relaxed to a structure nearer to the tetragonal phase. It ended 0.37 Å rms from the pure tetragonal phase, with 3 atoms over 0.7 Å from its sites, and 16% of the way to the monoclinic phase."]}, "run_times": ["tighter r²SCAN+rVV10 relaxations of the phases in our DFT code, 12 runs (95 atoms): 55 to 202 s each on 8 vCPUs (AMD EPYC, Intel Xeon).", "one route's r²SCAN+rVV10 relaxations and elastic bands in our DFT code, with starts and steps from PET-MAD, 4 runs (95 atoms): 1,180 to 1,909 s each on 8 vCPUs (AMD EPYC, Intel Xeon).", "a search for paths with PET-MAD, and its r²SCAN+rVV10 saddles in our DFT code, 2 runs (95 atoms): 1,106 to 1,548 s each on 16 vCPUs (AMD EPYC).", "r²SCAN+rVV10 single points in our DFT code, with a search for lower electronic states and Bader charges (95 atoms): 1,330 s on 16 vCPUs (AMD EPYC).", "the phases, bands and saddle relaxed again in r²SCAN, in our DFT code, with steps from PET-MAD (95 atoms): 1,529 s on 8 vCPUs (AMD EPYC).", "tighter r²SCAN relaxations of the phases in our DFT code (95 atoms): 715 s on 8 vCPUs (Intel Xeon).", "r²SCAN single points in our DFT code, with a search for lower electronic states (95 atoms): 1,091 s on 16 vCPUs (Intel Xeon).", "the phases, bands and saddle relaxed again in PBEsol, in our DFT code, with steps from PET-MAD (95 atoms): 1,422 s on 8 vCPUs (AMD EPYC).", "tighter PBEsol relaxations of the phases in our DFT code (95 atoms): 177 s on 8 vCPUs (AMD EPYC).", "PBEsol single points in our DFT code, with a search for lower electronic states (95 atoms): 107 s on 16 vCPUs (AMD EPYC).", "the phases, bands and saddle relaxed again in LDA, in our DFT code, with steps from PET-MAD (95 atoms): 4,350 s on 8 vCPUs (AMD EPYC).", "tighter LDA relaxations of the phases in our DFT code (95 atoms): 252 s on 8 vCPUs (Intel Xeon).", "LDA single points in our DFT code, with a search for lower electronic states (95 atoms): 90 s on 16 vCPUs (AMD EPYC).", "HSE06 single points in our DFT code, with a search for lower electronic states (95 atoms): 81 s on one H200.", "r²SCAN+rVV10 single points in our DFT code, with a search for lower electronic states and Berry phases (95 atoms): 1,369 s on 16 vCPUs (AMD EPYC).", "r²SCAN single points in our DFT code, with a search for lower electronic states and Berry phases (95 atoms): 440 s on 16 vCPUs (AMD EPYC).", "PBEsol single points in our DFT code, with a search for lower electronic states and Berry phases (95 atoms): 284 s on 16 vCPUs (AMD EPYC).", "LDA single points in our DFT code, with a search for lower electronic states and Berry phases (95 atoms): 292 s on 16 vCPUs (AMD EPYC).", "r²SCAN+rVV10 single points in our DFT code, with a search for lower electronic states, 3 runs (95 atoms): 132 to 155 s each on 16 vCPUs (AMD EPYC).", "HSE06 single points in our DFT code, with a search for lower electronic states (95 atoms): 31 s on one H100."]}